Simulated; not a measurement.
{"formula": "MnS6F2", "space_group": "C2/m", "property": "refractive index and optical absorption", "method": {"name": "r²SCAN+rVV10 by independent particles, moved to HSE06's gap, without excitons, local fields, phonons or spin–orbit coupling", "program": "dft", "known_error": "We have no test on magnets, and in our tests on 54 other crystals with direct gaps over 1.2 eV, it missed the refractive index measured below the gap by 3% on average."}, "notes": ["In a magnet one shift for all transitions is crude, and those within an ion's own shell, which colour many such crystals, are missing. Local fields would lower the index and the absorption most for light polarised perpendicular to its layers. In our tests on four layered semiconductors, that index less the one within the layers was 0.2 to 0.6 too high, so a large birefringence may be half the real one, and a small one many times too small or of the wrong sign.", "The onsets share the error of HSE06's gap. We have no test on such magnets, and in our tests on 44 magnetic insulators of 3d metals HSE06 missed the measured gap by 0.7 eV on average.", "The remaining notes are on the crystal's structure and ground state.", "Without a U, the gap in r²SCAN+rVV10 of a compound with moments on an open d shell can be several times too narrow.", "r²SCAN+rVV10 can choose the wrong magnetic order, or give one to a crystal that really has none."], "values": {"refractive_index_at_long_wavelengths": 2.27, "electronic_permittivity": 5.17, "refractive_index_at_589_nm": 2.39, "refractive_index_at_589_nm_by_polarisation": {"nearly perpendicular to the ab plane": 2.1, "along b": 2.49, "at 3° from a": 2.56}, "birefringence_at_long_wavelengths": 0.405, "birefringence_at_589_nm": 0.469, "abbe_number": null, "onset_of_direct_absorption_at_1_per_μm_eV": 2.86, "onset_above_band_gap_eV": 0.38, "onset_of_direct_absorption_at_10_per_μm_eV": 3.52, "direct_absorption_at_589_nm_per_μm": 0, "efficiency_of_an_ideal_solar_cell_0.5_μm_thick_by_direct_absorption_percent": 5.6}, "structure": {"cell": {"a": 8.962, "b": 10.478, "c": 3.545, "beta": 89.74}, "sites": [["Mn", "2a", 0, 0, 0], ["S", "4i", 0.2938, 0, 0.8662], ["S", "8j", 0.1039, 0.3435, 0.8789], ["F", "4h", 0, 0.1163, 0.5]], "relaxed_in": "r²SCAN+rVV10", "starting_structure": "a calculated one from the Alexandria database"}, "ground_state": {"method": "r²SCAN+rVV10", "program": "dft", "energy_above_hull_meV_per_atom": 194, "magnetic_order": "antiferromagnetic"}, "notes_on_the_results": {"notes": ["Every transition is moved up by 0.84 eV, which makes the least direct gap 2.68 eV, as in HSE06. The band gap in HSE06 is 2.48 eV, and without phonons nothing is absorbed between the two.", "The transition across r²SCAN+rVV10's least direct gap is forbidden or nearly so: its Kane energy 2|p|²/m is under 0.01 eV. The first transition at that point whose mean Kane energy is 1 eV or more lies 2.27 eV higher.", "Some polarisation reaches 1 per μm at 2.80 eV, and at 3.02 eV all of them do, a spread of 0.22 eV. The first polarisation lies at 26° from c and the last at 25° from a, 89° apart.", "Up to 10 eV, the mean ε₂, smoothed, has peaks of 2.4 at 3.7 eV, 5.9 at 5.3 eV and 6.2 at 6.7 eV.", "The mean index rises by 0.1132 from 656 to 486 nm, for an Abbe number of 12.3, which doesn't count, since the crystal absorbs at or near those wavelengths.", "Sunlight (AM1.5G) offers 6.5 mA/cm² above the band gap of 2.48 eV, of which a film 500 nm thick on a mirror, with no reflection at its front, absorbs 2.8 by direct transitions. With only the radiative loss of a perfect absorber with that gap, a film's efficiency would be 5.6%."]}, "run_times": {"this_property": ["HSE06 single point with band energies (18 atoms, 3×3×3 k-mesh, bands at 9 k-points, spin-polarised): 64 s on 16 vCPUs (AMD EPYC).", "r²SCAN+rVV10 single point with independent-particle optics, 2 runs (18 atoms, 144 k-points, spin-polarised): 39 s (1 k-point for the optics, 39 empty bands) and 11 min (76 empty bands) on 16 vCPUs (AMD EPYC).", "Together these used 3.3 vCPU-hours."]}}